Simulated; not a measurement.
{"formula": "TaNiB2", "space_group": "Pnma", "property": "dilute substitutional solute", "of": {"solute": "Si"}, "method": {"name": "r²SCAN supercell, relaxed in a fixed cell and corrected for its strain", "program": "dft", "known_error": "In pure non-magnetic metals, plain r²SCAN missed 22 measured heats of solution by 0.13 eV on average and up to 0.5, 32 changes of volume by 0.6 Å³ and up to 3.8, with transition metals' the worst, and 18 bindings with a vacancy by 0.07 eV and up to 0.2, and all three heats at saturation were 0.3 to 0.7 eV too high; no compound was checked."}, "notes": ["One atom of Si took the place of one of B or Ni or Ta in a supercell of 96 atoms that repeats every 10.1 Å, and the atoms were relaxed in the fixed cell. Each of four unlike sites was calculated.", "An element's sites are numbered in the order in which the structure lists them.", "The values leave out spin–orbit coupling."], "structure": {"cell": {"a": 5.992, "b": 3.108, "c": 8.132}, "sites": [["Ta", "4c", 0.133, 0.25, 0.1327], ["Ni", "4c", 0.0005, 0.25, 0.6159], ["B", "4c", 0.1715, 0.25, 0.8318], ["B", "4c", 0.241, 0.25, 0.4243]], "relaxed_in": "r²SCAN", "starting_structure": "a measured one from the Crystallography Open Database"}, "values": {"replaces": "B", "site": ["B", "4c", 0.241, 0.25, 0.4243], "heat_of_solution_from_its_element_eV": 0.94, "chemical_potential_of_the_replaced_atom_for_that_heat_from_its_element_eV": -0.69, "replaces_at_saturation": "Ni", "heat_of_solution_at_saturation_eV": 1.7, "change_of_volume_Å3_per_solute_atom": 8.1}, "ground_state": {"method": "r²SCAN", "program": "dft", "energy_above_hull_meV_per_atom": 0, "magnetic_order": "none"}, "notes_on_the_results": {"notes": ["Its heat of solution on B2 is 0.94 eV, counted from Si (space group Fd-3m). That is for the growth of the host that favours the solute most, with a chemical potential, counted from the element at 0 K, of −0.69 eV for B, in equilibrium with solid TaNiB from our own calculations. The heat would be 1.04 eV on Ni, 1.16 eV on B1 and 2.68 eV on Ta, in the growth that favours each. So those differences needn't be site preferences. The Si prefers the site of B2 to that of Ni by 0.33 eV where the host is grown poorest in B, the site of Ni to that of B2 by 0.12 eV where it is poorest in Ni, and the site of Ni to that of B2 by 0.28 eV where it is poorest in Ta. At saturation the heat on Ni is 1.70 eV, with chemical potentials, counted from the elements at 0 K, of −0.66 eV for Si and −0.46 eV for Ni, in equilibrium with solid Ta₅B₁₂ from our own calculations, solid Ta₃B₄ from the Materials Project and solid Ni₂Si from the Materials Project. That heat depends on how stable solid Ta₅B₁₂ really is, for which only a predicted structure was used. The higher the heat at saturation, the less dissolves.", "With the Si on B2, relaxing moves the nearest atoms: 2 B by 0.14 Å outwards; 3 Ni by 0.11 Å outwards. The Si ends 0.12 Å off the site, and as nearest neighbours has 2 B at 1.99 Å and 3 Ni at 2.13 to 2.18 Å. By the cell's stress and the host's bulk modulus, each atom of Si would swell the crystal by 8.1 Å³, or 86% of a mean atom's volume. For the fixed cell's strain, 0.04 eV has been taken off its energy there. For a large misfit, larger cells changed the heats by up to 0.2 eV in our three tests, and may change them by more. This state has no moments, and no run started with one on the solute.", "On Ni the Si would change the volume by +1.1 Å³, and has 5 B at 2.07 to 2.17 Å and 2 Ni at 2.29 Å. On B1 it would change the volume by +8.2 Å³, and has 2 B at 1.97 Å and 2 Ni at 2.09 to 2.14 Å. On Ta it would change the volume by −0.5 Å³, ends 0.53 Å off the site, and has 3 B at 2.15 to 2.22 Å and 4 Ni at 2.34 to 2.42 Å.", "No site between the atoms was calculated. Each cell was relaxed again after the Si had been pushed 0.3 Å off its place, so that no symmetry could hold it. That gained no more than 0.02 eV. A lower form may still have been missed. Zero-point motion and the entropy of vibrations are left out."]}, "run_times": {"this_property": ["Choice of a supercell: 3 s on 16 vCPUs (AMD EPYC).", "r²SCAN single point, 11 runs: from 15 s (16 atoms, 1,152 k-points) to 4.8 min (96 atoms, 192 k-points) on 16 vCPUs (AMD EPYC), summing to 24 min.", "r²SCAN relaxation in a fixed cell, 12 runs (96 atoms, 3×3×3 k-mesh): from 66 s (4 steps) to 2.7 min (6 steps) on 16 vCPUs (AMD EPYC), summing to 20 min.", "Together these used 12 vCPU-hours.", "Its runs, timed or not, include those on the perfect crystal, but not any shared ones behind its elements' energies and its competing phases."]}}